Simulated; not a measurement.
{"formula": "Tl3BiSc2Se6", "space_group": "C2/m", "property": "band gap", "method": {"name": "HSE06, without phonons or spin–orbit coupling, but for the values that name the coupling", "program": "dft", "known_error": "In our tests on 56 compounds of Tl, Pb or Bi, HSE06 without spin–orbit coupling missed the measured gap by 0.5 eV on average, and was usually too wide."}, "notes": ["HSE06's band edges were sought on its k-mesh, at points where the ground state's bands lie at or near their edges, and where its own levels pointed to a narrower gap. So a place that symmetry doesn't fix is usually taken from those bands, and is only rough.", "The change that spin–orbit coupling makes to the gap is from HSE06 made self-consistent with it.", "The gap with the coupling is the one to compare with measurement.", "In our tests on 16 gaps under 4 eV, HSE06 with the coupling was 0.2 eV narrower than measured on average, and it can be 1 eV narrower in an ionic crystal.", "Coordinates of k are in the reciprocal axes of the conventional cell."], "values": {"band_gap_eV": 0.84, "gap_type": "indirect", "valence_top_at": "zone-boundary point k = (0, 0, 0.5)", "conduction_bottom_at": "zone-boundary point k = (0.5, 0.5, −0.5)", "least_direct_gap_eV": 1.79, "least_direct_gap_at": "near k = (0.26, 0, 0.37)", "band_gap_with_spin_orbit_eV": 0.5, "least_direct_gap_with_spin_orbit_eV": 1.26}, "structure": {"cell": {"a": 7.011, "b": 12.122, "c": 7.965, "beta": 106.99}, "sites": [["Tl", "2a", 0, 0, 0], ["Tl", "4g", 0, 0.3393, 0], ["Bi", "2d", 0, 0.5, 0.5], ["Sc", "4h", 0, 0.1673, 0.5], ["Se", "4i", 0.2125, 0, 0.6986], ["Se", "8j", 0.2443, 0.3233, 0.7031]], "relaxed_in": "r²SCAN+rVV10", "starting_structure": "a calculated one from the Alexandria database"}, "ground_state": {"method": "r²SCAN+rVV10", "program": "dft", "energy_above_hull_meV_per_atom": 5, "band_gap_eV": 0.63, "band_gap_with_spin_orbit_eV": 0.29, "magnetic_order": "none"}, "run_times": {"this_property": ["HSE06 single point with band energies, 2 runs (12 atoms, bands at 2 k-points): 15 s (18 k-points) and 58 s (48 k-points) on 16 vCPUs.", "HSE06+SOC single point with band energies (12 atoms, 18 k-points, bands at 2 k-points): 2.8 min on 32 vCPUs (Intel Xeon).", "Together these used 1.8 vCPU-hours."]}}